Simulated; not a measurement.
{"formula": "BaGeTeO6", "space_group": "P312", "property": "point defect", "of": {"defect": "interstitial Te"}, "method": {"name": "r²SCAN supercell at one k-point, searched from several starting structures in PBEsol, relaxed in VASP, given its energies by single points in our DFT code, corrected for its size, and set against HSE06's band edges", "program": "VASP 6.6.1 for the supercells' structures, with our DFT code for their energies, our DFT code for the band edges and the permittivity, and pydefect 0.10.1 for the correction", "known_error": "This sort of defect wasn't checked systematically, but donors' levels deeper than 0.1 eV were 0.4 eV from measured ones on average, and anion vacancies' 0.6 eV; formation energies were 0.5 eV off for Schottky and Frenkel pairs, nearly all in halides, and a like calculation of neutral oxygen vacancies was 0.8 eV off. All those tests but the oxygen vacancies' had VASP's energies for the supercells, and not our DFT code's. The cells weren't relaxed again in our DFT code, which would usually change the energies only slightly. A capture's relaxation and emission peak are more sensitive to that."}, "notes": ["Charges from +4 to 0 were calculated, in a supercell of 72 atoms whose images lie 10.2 Å apart. There, at one mean-value k-point, away from Γ, VASP relaxed 19 defect structures with PBEsol, and then, with r²SCAN, the best at each charge that the defect held. A relaxation stops, often at its first step in the second functional, once it is predicted to gain under 4 meV more in the first or 8 meV in the second, and that gain is counted. One that runs out of steps may have up to 50 meV left. The size correction (after Kumagai and Oba) uses a static permittivity of 7.8 to 10.6 by axis.", "The remaining notes are on the crystal's structure and ground state.", "The gap in r²SCAN is typically 20 to 30% too narrow, by our tests."], "caution": "Some of these results are doubtful; see the notes after them.", "structure": {"cell": {"a": 5.11, "c": 5.848}, "sites": [["Ba", "1a", 0, 0, 0], ["Ge", "1d", "1/3", "2/3", 0.5], ["Te", "1f", "2/3", "1/3", 0.5], ["O", "6l", 0.0039, 0.3885, 0.6856]], "relaxed_in": "r²SCAN", "starting_structure": "a calculated one, made by putting other elements into a structure from the Materials Project or the Crystallography Open Database and relaxing it with the learned potential PET-OMat"}, "values": {"host_band_gap_eV": 5.03, "stable_charges": null, "transition_levels": [{"charges": "+4/+3", "above_valence_band_eV": 1.64, "below_conduction_band_eV": 3.38}, {"charges": "+3/+2", "above_valence_band_eV": 2.04, "below_conduction_band_eV": 2.98}, {"charges": "+2/+1", "above_valence_band_eV": 2.46, "below_conduction_band_eV": 2.57}, {"charges": "+1/0", "above_valence_band_eV": 3.24, "below_conduction_band_eV": 1.79}], "formation_energy_with_fermi_level_at_valence_band_top_eV": {"+4": -5.11, "+3": -3.47, "+2": -1.43, "+1": 1.03, "0": 4.27}, "formation_energy_with_fermi_level_in_mid_gap_eV": 3.54, "growth_for_these_energies": {"favours_the_defect": "most", "chemical_potentials_from_elements_at_0_K_eV": {"Te": -0.24}, "in_equilibrium_with": ["solid BaGe₄O₉ from the Materials Project", "solid BaTe₃O₇ from the Materials Project", "solid Ba₃Te₄O₁₁ from the Materials Project"]}, "opposite_growth": {"chemical_potentials_from_elements_at_0_K_eV": {"Te": -1.83}, "in_equilibrium_with": ["O₂ gas at 1000 K and 1 bar", "solid BaGeO₃ from OQMD"], "adds_to_formation_energy_eV": 1.59}, "unpaired_electrons": {"+4": 0, "+3": 1, "+2": 0, "+1": 1, "0": 0}, "capture_of_a_carrier": {"charge_before": 2, "captures": "electron", "zero_phonon_line_eV": 2.57, "relaxation_energy_eV": 1.52, "mean_phonon_energy_meV": 43, "huang_rhys_factor": null, "classical_barrier_to_nonradiative_capture_eV": 0.18, "emission_peak_if_radiative_eV": 1.04, "emission_width_at_300_K_eV": 0.73}}, "ground_state": {"method": "r²SCAN", "program": "our DFT code", "energy_above_hull_meV_per_atom": 0, "magnetic_order": "none"}, "notes_on_the_results": {"notes": ["Aligned by the mean electrostatic potential, HSE06's valence-band top lies 0.80 eV below r²SCAN's, and its conduction-band bottom 0.33 eV above r²SCAN's, whose gap is 3.89 eV with the supercell's settings. These values leave out spin–orbit coupling, which hardly changes the ground state's gap. Unless it is said below, a deep level stays put while those edges move, so its depth changes by that edge's shift.", "The formation energies and levels are from single points in our DFT code with r²SCAN, at the same k-point, on the structures that VASP relaxed: the perfect cell's and the defect's at charges of +4, +3, +2, +1 and 0. The elements' energies are our DFT code's too, as the chemical potentials are. The structures, the spins, the orbitals that decide which states count and the relaxation that follows a capture are VASP's. So are r²SCAN's own gap and band edges above, and the energy by which the perfect crystal traps a carrier, which therefore compares only roughly with the energies here.", "At a charge of +4, it has 6 O at 2.12 to 2.35 Å. At a charge of +3, with one unpaired electron and 54% of the atoms' spin on one Te, it has 4 O at 2.02 to 2.35 Å. At a charge of +2, it has 3 O at 2.10 to 2.28 Å. At a charge of +1, with one unpaired electron and 68% of the atoms' spin on one Te, it has 2 O at 2.17 Å. At a charge of 0, it has 2 O at 2.21 Å.", "From its element at 0 K, whatever else that would form, it costs 0.24 eV less.", "At a charge of +2 the defect can capture an electron from the conduction-band bottom, which frees 2.57 eV. The atoms then move, by 10.5 amu^½ Å in mass-weighted distance, and give 1.52 eV to phonons, so the emission peaks at 1.04 eV. Of that relaxation, 0.33 eV is the correction for the cell's size, mostly for the ions' polarisation beyond it. The motion and its forces are only those within the cell. By the forces that set off that motion, the phonons' mean energy is 43 meV, and so the Huang–Rhys factor is 36. That makes the band 0.60 eV wide at half its height in the cold, and 0.73 eV at 300 K. The two states' parabolas cross 0.18 eV up, which is the classical barrier to capture without light. Any error in HSE06's gap passes into these energies. Stiff modes rule the phonons' mean energy, and far softer ones the atoms' motion, so that Huang–Rhys factor can't be trusted. The electron is taken from its band's edge, though by this method it first traps itself in this crystal, by 0.48 eV, which would lower the zero-phonon line by as much. In our tests in GaN, this method's emission peaks were 0.15 to 0.9 eV too low.", "No run was made at a negative charge, since the search stops where PBEsol shows no level of the defect's own for more electrons, so such a state isn't ruled out. The search stops at a charge of +4, though the defect has more electrons to lose. So a level may be missing, and the formation energy too high where the Fermi level is low.", "A separate search, for the crystal's doping limits, found this defect lower, with a formation energy at the valence-band top of −6.39 eV at a charge of +6 (for a charged state, that is VASP's energy plus the two codes' difference in this study). So which charges are stable isn't settled, nor is any level or energy that this undercuts.", "These numbers aren't settled, and are only for information. The charges that came out stable are +4, +3, +2, +1 and 0.", "O₂ is taken as no richer than at 1000 K and 1 bar, and all else is at 0 K. With the Fermi level less than 1.28 eV above the valence-band top its energy is below zero, so it would form until it had pushed the Fermi level back.", "The size correction reaches 3.6 eV, so the energy at a charge of +4 and +3 is less sure. Each charge's spin was chosen at a k-point that splits degenerate levels, and in PBEsol unless another came close there, so a higher one may be the true one. Only its likeliest places were calculated, so a lower one may have been missed. Only the nearest neighbours are listed, so longer bonds may be left out. HSE06 often makes so wide a gap too narrow, by a few tenths of an eV or, in the widest, by over 2 eV, so levels may lie further from one edge or both than is given, and one just inside the true gap may be missed. The edges' error also passes into the formation energies of charged states, and of those with a shallow or localised carrier.", "Another form of this crystal is 3 meV per atom lower, so this one may be unstable to a distortion that this supercell can't hold."]}, "run_times": {"this_property": ["Our DFT code, r²SCAN single point (9 atoms, 81 k-points): 8 s on 4 vCPUs (Intel Xeon).", "Our DFT code, HSE06 single point with band energies (9 atoms, 4×4×4 k-mesh, bands at 1 k-point): 23 s on 16 vCPUs (AMD EPYC).", "Our DFT code, r²SCAN single point with band energies (9 atoms, 180 k-points, bands at 4 k-points): 15 s on 4 vCPUs (AMD EPYC).", "Our DFT code, r²SCAN DFPT Γ-point phonons, permittivity and Born charges with their ground state (9 atoms, 81 k-points, further k-points of its own for the field's response): 20 s on 16 vCPUs (AMD EPYC).", "pydefect, finite-size charge corrections, 21 runs: 2 to 3 s each on 4 vCPUs, summing to 46 s.", "Our DFT code, r²SCAN single point, 6 runs (1 k-point): from 19 s (73 atoms, charged cell) to 47 s (73 atoms, spin-polarised, charged cell) on 4 vCPUs (Intel Xeon), summing to 3.1 min.", "Its runs, timed or not, include those on the perfect crystal, and any on an element, but not those behind its hull of competing phases."]}}